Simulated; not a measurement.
{"formula": "TmAcWO6", "space_group": "P312", "property": "band gap", "method": {"name": "HSE06, without phonons or spin–orbit coupling, but for the values that name the coupling", "program": "our DFT code", "known_error": "In our tests on 35 oxides of early transition metals to which it gave over 4 eV, HSE06's gap was always wider than the measured one, mostly an edge of absorption, by 1.0 eV on average."}, "notes": ["Real 4f levels can lie within the gap, and absorb light below it.", "The remaining notes are on the crystal's structure and ground state.", "Tm is calculated as trivalent, with its 4f electrons held in the core, so their moment and levels are left out. Its PAW file is pslibrary's, regenerated with an added f projector that was set by agreement with VASP.", "Tm's empty 4f level may really lie below the conduction band, and narrow the gap.", "The ground state's values with spin–orbit coupling are our DFT code's without it, plus the changes that VASP finds in r²SCAN, since our DFT code can't add it with our PAW files that hold 4f electrons in the core."], "caution": "The crystal's structure or ground state is in some doubt; see the notes after the results.", "values": {"band_gap_eV": 4.7, "gap_type": "direct", "valence_top_at": "Γ", "conduction_bottom_at": "Γ", "least_direct_gap_eV": 4.7, "band_gap_with_spin_orbit_eV": 4.57, "least_direct_gap_with_spin_orbit_eV": 4.57}, "structure": {"cell": {"a": 5.498, "c": 5.224}, "sites": [["Tm", "1a", 0, 0, 0], ["Ac", "1d", "1/3", "2/3", 0.5], ["W", "1e", "2/3", "1/3", 0], ["O", "6l", 0.3692, 0.0546, 0.7906]], "relaxed_in": "r²SCAN", "starting_structure": "a calculated one from the Alexandria database"}, "ground_state": {"method": "r²SCAN", "program": "our DFT code", "energy_above_hull_meV_per_atom": 65, "band_gap_eV": 3.66, "band_gap_with_spin_orbit_eV": 3.53, "magnetic_order_without_4f_moments": "none"}, "notes_on_the_results": {"notes": ["The gap with spin–orbit coupling is HSE06's, less the 0.13 eV that the coupling takes from the gap in VASP's r²SCAN on this structure. That is only an estimate, and may be too wide, since VASP's band edges weren't searched for. The least direct gap with it is estimated in the same way. The coupling can't be added in our DFT code, since our PAW files with 4f electrons in the core are only scalar-relativistic.", "The remaining notes are on the crystal's structure and ground state.", "The ground state's band edges weren't searched for again with spin–orbit coupling, so its gap with that may be too wide."]}, "run_times": {"this_property": ["Our DFT code, HSE06 single point with band energies (9 atoms, 4×4×4 k-mesh, bands at 1 k-point): 52 s on 16 vCPUs (Intel Xeon)."]}}